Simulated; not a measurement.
{"material": "amorphous SiO₂/largely crystalline HfO₂ with an oxide layer of 50% La and 50% Lu, at 3.6×10¹⁴ cations/cm²", "family": "thinner and thicker dipole layers between amorphous silica and largely crystalline hafnia", "design": {"dopant": "Lu", "codopant": "La", "share": 50, "cations": 4}, "added_cations_1e14_per_cm2": {"La": 1.81, "Lu": 1.81}, "method": "Learned potentials made this structure. NEP89 quenched the two films, and PET-MAD relaxed them, and then, with every mass set to 25 u, melted the middle of the stack at 5000 K, held it at 3200 K for 4.5 ps, cooled it to 1400 K in 9 ps and then to 100 K, and relaxed it. r²SCAN at 500 eV (PAW, Γ point, dipole correction) then relaxed it for up to 12 steps, towards 0.12 eV/Å. Atoms tagged 0 stayed where the potentials put them, and those tagged 2 moved as one body. The undoped stacks' and crystalline oxides' values were calculated beforehand in the DFT code, with the same PAW files. A threshold shift is the vacuum step of a blank, which is the same stack with a layer of HfO₂, less this stack's. The blank's layer has as many cations as this one. What HSE06 adds to the blank is taken from a blank with eight. No cell was tested for whether bonds still join the silica to the hafnia.", "check_against_measurements": "At this dose the method failed its check. With La, Al and Y, mean shifts from the blank were 0.165 V off, where predicting no shift gives 0.166, though the three came out in the measured order. From the stack with no layer, which wasn't the check's zero, they were 0.05 V off. The measured values were interpolated or scaled from other doses, and the other elements and quantities are unchecked at this one. Measured with La alone, in other stacks: −55 mV for each 10¹⁴/cm² (Suarez-Segovia et al., IEEE Electron Device Letters), and −0.35 V from a cap of unknown dose (Sato et al., VLSI Symposium 2008). No measured shift was compared for Lu.", "limits": "There is no silicon channel, gate metal or fixed charge, and the layer was put at the interface by hand. The potentials have no explicit long-range electrostatics. PET-MAD's energies favour large dipoles more than r²SCAN's do, so it probably exaggerates differences between layers. The slab's free faces can set its gap. The melt's height is fixed by an assumed volume for each oxide, which the added thickness mostly repeats.", "note": "This is one small glass. Its step scatters from glass to glass by 0.6 to 1.2 V, depending on the layer, so only the mean of many is a prediction. A state's shares are as the DFT code divides it among the atoms, and another division would give other shares.", "zero_of_the_shifts": "The blank only adds HfO₂ to HfO₂, which should shift nothing, yet its vacuum step lies 0.21 ± 0.05 V from that of the stack with no layer, for an unknown cause. So the zero of these shifts is unsure by about that much, and those from the blank were mostly more negative than the measured ones.", "threshold_shift_of_all_cells_V": {"mean": -0.319, "standard_error": 0.07, "cells": 128, "mean_from_the_stack_with_no_layer": -0.106}, "r2SCAN": {"vacuum_step_hafnia_less_silica_eV": -0.755, "slab_gap_eV": 3.725, "highest_filled_state_shares": {"O": 0.94, "Si": 0.0, "Hf": 0.06, "La": 0.0, "Lu": 0.0}, "lowest_empty_state_shares": {"O": 0.34, "Si": 0.02, "Hf": 0.18, "La": 0.43, "Lu": 0.03}, "threshold_shift_V": 0.078, "largest_force_left_eV_per_angstrom": 0.101, "dopants": {"La": {"effective_coordination_number": 4.15, "oxygen_bond_angstrom": 2.397, "share_of_its_oxygens_on_Si": 0.22, "share_of_its_oxygens_on_Hf": 0.78}, "Lu": {"effective_coordination_number": 4.64, "oxygen_bond_angstrom": 2.202, "share_of_its_oxygens_on_Si": 0.91, "share_of_its_oxygens_on_Hf": 0.36}}, "Si_O_Si_bridges": 44, "oxygens_on_one_Si": 9, "O_O_bonds": 0}, "structure_from_the_learned_potentials": {"cell_angstrom": [10.5, 10.5, 28.0], "elements": "O Si O Si O O O O O O Si O Si O O O O Si O Si O O O Si O O Si O O O O Si Si Si O O Si O Si O O O O O O O Si Si Si O Si O Si Si O Si O O O O Si O Si Si O O O O O O Si O O Hf O O O O O O O Hf O O Hf O O Hf Hf Hf Hf O O O O O Hf O O O O O Hf O Hf Hf Hf O Hf O Hf Hf O O O Hf O Hf Hf O O O O Hf O O O O O O Hf O O Hf O O Hf O O Hf Hf O O O La O Lu O O O Lu La O O", "tags": "1000110001011011010110111001100111110001110011100010011110000100000001001121121222111222111222112121122121211221121121122122122221122211211222111111111111", "positions_angstrom": [[1.08, 3.689, 9.916], [8.499, 0.38, 6.441], [6.005, 5.307, 8.033], [9.253, 5.872, 6.976], [7.254, 0.88, 15.929], [6.89, 3.723, 10.081], [2.183, 1.842, 8.222], [8.112, 10.235, 7.884], [0.698, 2.908, 6.301], [6.274, 8.884, 9.171], [9.8, 2.844, 7.148], [9.412, 5.155, 10.332], [1.006, 2.172, 9.29], [5.594, 0.103, 7.414], [3.884, 7.005, 14.94], [8.766, 0.897, 11.348], [1.512, 9.627, 7.89], [6.485, 8.264, 10.628], [10.091, 1.973, 8.485], [9.154, 6.706, 9.88], [4.543, 3.764, 10.049], [7.318, 10.379, 5.429], [6.738, 0.836, 9.86], [5.707, 3.457, 11.227], [7.062, 9.484, 11.607], [7.854, 5.862, 6.144], [1.434, 7.113, 6.126], [0.173, 0.368, 12.924], [2.922, 8.436, 9.785], [1.994, 0.681, 5.861], [9.397, 4.352, 7.514], [1.344, 0.377, 14.138], [10.237, 1.447, 11.712], [0.128, 4.357, 11.069], [10.488, 7.835, 13.131], [3.794, 9.952, 11.761], [5.011, 2.874, 6.226], [5.503, 6.865, 5.926], [4.252, 7.87, 5.933], [5.068, 7.71, 11.217], [2.395, 7.581, 12.023], [0.88, 1.188, 10.584], [9.069, 6.907, 8.239], [4.816, 9.271, 5.218], [7.757, 7.22, 10.595], [5.571, 4.412, 12.482], [6.369, 0.942, 14.605], [2.5, 8.381, 8.282], [2.096, 2.129, 6.617], [8.59, 2.023, 6.418], [3.568, 8.459, 11.259], [5.71, 4.23, 5.645], [5.738, 3.947, 8.909], [0.813, 7.159, 11.931], [7.354, 0.664, 13.291], [7.083, 0.732, 11.502], [0.839, 5.485, 12.022], [1.685, 7.072, 7.746], [0.053, 6.23, 6.008], [9.991, 10.393, 6.135], [1.025, 9.971, 6.36], [5.791, 1.868, 11.763], [6.66, 10.376, 8.596], [6.28, 5.552, 6.432], [3.852, 8.416, 7.4], [5.303, 1.534, 5.344], [3.381, 3.003, 6.192], [5.571, 2.79, 7.77], [1.128, 8.597, 5.532], [10.177, 3.058, 12.0], [5.718, 0.02, 5.791], [2.946, 6.941, 5.441], [2.79, 4.02, 15.747], [8.422, 0.9, 17.504], [6.398, 9.263, 20.963], [7.048, 5.909, 16.416], [0.648, 5.275, 19.039], [6.395, 4.016, 20.964], [7.904, 8.308, 14.493], [8.148, 3.69, 22.775], [8.148, 8.942, 22.776], [4.646, 5.131, 21.258], [0.802, 8.145, 18.667], [1.959, 2.982, 18.128], [10.103, 3.637, 18.333], [9.896, 9.264, 20.959], [1.154, 1.248, 22.722], [8.146, 10.379, 21.249], [1.481, 2.428, 16.147], [3.203, 1.181, 18.708], [7.939, 7.724, 16.322], [9.9, 1.29, 20.768], [4.648, 1.248, 22.722], [2.894, 4.017, 20.965], [5.406, 2.218, 14.374], [2.12, 1.825, 14.033], [4.648, 10.378, 21.25], [4.66, 10.35, 19.104], [1.145, 3.688, 22.782], [0.458, 0.518, 15.464], [4.64, 7.777, 19.009], [6.397, 6.54, 20.773], [2.896, 7.794, 22.354], [8.522, 5.14, 19.001], [2.896, 2.541, 22.349], [4.077, 8.807, 15.573], [9.897, 2.544, 22.35], [5.907, 8.697, 16.71], [0.85, 9.937, 17.37], [1.142, 8.941, 22.776], [1.147, 5.129, 21.257], [9.73, 6.9, 18.734], [7.878, 7.761, 18.476], [2.899, 1.294, 20.762], [7.682, 10.436, 19.025], [3.717, 4.125, 17.776], [4.642, 3.688, 22.778], [6.179, 8.937, 18.727], [2.77, 7.49, 18.823], [9.9, 4.013, 20.963], [8.14, 1.251, 22.72], [2.757, 5.986, 17.592], [1.153, 6.501, 22.726], [1.146, 10.38, 21.249], [9.372, 9.585, 17.022], [2.901, 6.544, 20.77], [2.895, 9.269, 20.967], [9.896, 6.54, 20.772], [8.149, 6.5, 22.728], [9.786, 6.799, 16.682], [6.757, 4.624, 17.948], [6.395, 1.291, 20.764], [4.648, 8.938, 22.776], [6.398, 7.792, 22.354], [10.346, 1.624, 17.622], [5.38, 3.93, 16.637], [9.897, 7.796, 22.352], [8.107, 2.964, 17.902], [5.059, 5.098, 18.985], [6.395, 2.543, 22.348], [8.149, 5.13, 21.255], [4.647, 6.498, 22.732], [2.541, 9.796, 14.232], [4.512, 2.572, 18.674], [5.134, 4.869, 14.622], [5.196, 10.236, 14.52], [3.987, 0.945, 13.189], [10.434, 7.517, 10.548], [0.142, 4.016, 16.442], [2.578, 0.798, 16.814], [8.853, 9.267, 13.028], [1.407, 6.038, 15.773], [1.416, 0.076, 19.134], [2.543, 8.638, 16.921]]}, "structure_after_r2SCAN": {"cell_angstrom": [10.5, 10.5, 28.0], "elements": "O Si O Si O O O O O O Si O Si O O O O Si O Si O O O Si O O Si O O O O Si Si Si O O Si O Si O O O O O O O Si Si Si O Si O Si Si O Si O O O O Si O Si Si O O O O O O Si O O Hf O O O O O O O Hf O O Hf O O Hf Hf Hf Hf O O O O O Hf O O O O O Hf O Hf Hf Hf O Hf O Hf Hf O O O Hf O Hf Hf O O O O Hf O O O O O O Hf O O Hf O O Hf O O Hf Hf O O O La O Lu O O O Lu La O O", "tags": "1000110001011011010110111001100111110001110011100010011110000100000001001121121222111222111222112121122121211221121121122122122221122211211222111111111111", "positions_angstrom": [[1.084, 3.703, 9.89], [8.499, 0.38, 6.441], [6.005, 5.307, 8.033], [9.253, 5.872, 6.976], [7.108, 1.048, 15.873], [6.915, 3.72, 10.047], [2.183, 1.842, 8.222], [8.112, 10.235, 7.884], [0.698, 2.908, 6.301], [6.283, 8.879, 9.159], [9.8, 2.844, 7.148], [9.41, 5.176, 10.316], [1.005, 2.18, 9.283], [5.594, 0.103, 7.414], [3.833, 7.172, 14.903], [8.718, 0.956, 11.296], [1.512, 9.627, 7.89], [6.477, 8.28, 10.626], [10.091, 1.973, 8.485], [9.152, 6.727, 9.882], [4.563, 3.832, 10.063], [7.318, 10.379, 5.429], [6.691, 0.842, 9.848], [5.748, 3.52, 11.224], [7.038, 9.512, 11.591], [7.854, 5.862, 6.144], [1.434, 7.113, 6.126], [0.102, 0.406, 12.879], [2.921, 8.427, 9.782], [1.994, 0.681, 5.861], [9.397, 4.352, 7.514], [1.25, 0.517, 14.106], [10.186, 1.48, 11.672], [0.128, 4.377, 11.038], [10.478, 7.793, 13.159], [3.802, 9.977, 11.726], [5.011, 2.874, 6.226], [5.503, 6.865, 5.926], [4.252, 7.87, 5.933], [5.061, 7.721, 11.213], [2.381, 7.619, 12.027], [0.862, 1.206, 10.577], [9.069, 6.907, 8.239], [4.816, 9.271, 5.218], [7.764, 7.248, 10.604], [5.681, 4.505, 12.455], [6.261, 1.036, 14.529], [2.5, 8.381, 8.282], [2.096, 2.129, 6.617], [8.59, 2.023, 6.418], [3.566, 8.48, 11.255], [5.71, 4.23, 5.645], [5.738, 3.947, 8.909], [0.813, 7.166, 11.93], [7.3, 0.73, 13.255], [7.042, 0.769, 11.491], [0.859, 5.496, 11.981], [1.685, 7.072, 7.746], [0.053, 6.23, 6.008], [9.991, 10.393, 6.135], [1.025, 9.971, 6.36], [5.773, 1.929, 11.721], [6.66, 10.376, 8.596], [6.28, 5.552, 6.432], [3.852, 8.416, 7.4], [5.303, 1.534, 5.344], [3.381, 3.003, 6.192], [5.571, 2.79, 7.77], [1.128, 8.597, 5.532], [10.146, 3.092, 11.959], [5.718, 0.02, 5.791], [2.946, 6.941, 5.441], [2.583, 4.211, 15.682], [8.249, 1.118, 17.458], [6.174, 9.574, 20.912], [6.841, 6.088, 16.375], [0.423, 5.54, 18.97], [6.171, 4.327, 20.913], [7.832, 8.406, 14.445], [7.924, 4.001, 22.724], [7.923, 9.252, 22.725], [4.421, 5.442, 21.207], [0.606, 8.405, 18.623], [1.714, 3.245, 18.06], [9.91, 3.866, 18.273], [9.672, 9.575, 20.909], [0.93, 1.559, 22.672], [7.922, 10.69, 21.199], [1.276, 2.64, 16.092], [2.997, 1.447, 18.671], [7.702, 7.908, 16.308], [9.675, 1.601, 20.718], [4.424, 1.559, 22.671], [2.67, 4.328, 20.914], [5.281, 2.3, 14.287], [1.988, 1.966, 13.93], [4.424, 10.689, 21.2], [4.467, 10.642, 19.045], [0.921, 3.999, 22.732], [0.318, 0.659, 15.392], [4.402, 8.081, 18.991], [6.173, 6.851, 20.722], [2.672, 8.105, 22.303], [8.296, 5.398, 18.954], [2.672, 2.852, 22.299], [3.954, 8.96, 15.536], [9.673, 2.855, 22.3], [5.756, 8.901, 16.686], [0.67, 10.161, 17.334], [0.918, 9.252, 22.726], [0.922, 5.44, 21.206], [9.535, 7.154, 18.686], [7.677, 8.007, 18.437], [2.675, 1.605, 20.712], [7.486, 10.692, 18.988], [3.498, 4.382, 17.711], [4.418, 3.999, 22.727], [5.979, 9.186, 18.72], [2.557, 7.725, 18.738], [9.676, 4.324, 20.913], [7.916, 1.562, 22.669], [2.54, 6.223, 17.512], [0.929, 6.812, 22.676], [0.921, 10.691, 21.198], [9.195, 9.814, 16.995], [2.677, 6.855, 20.719], [2.671, 9.58, 20.917], [9.672, 6.851, 20.722], [7.924, 6.811, 22.677], [9.577, 7.024, 16.64], [6.543, 4.82, 17.936], [6.171, 1.602, 20.713], [4.424, 9.249, 22.725], [6.174, 8.103, 22.304], [10.168, 1.85, 17.51], [5.185, 4.104, 16.606], [9.673, 8.107, 22.301], [7.934, 3.179, 17.864], [4.84, 5.394, 18.895], [6.171, 2.854, 22.297], [7.924, 5.441, 21.204], [4.423, 6.808, 22.681], [2.459, 9.953, 14.185], [4.259, 2.882, 18.708], [5.001, 4.992, 14.569], [5.112, 10.321, 14.435], [3.876, 1.039, 13.112], [10.426, 7.542, 10.557], [-0.085, 4.246, 16.365], [2.397, 1.066, 16.768], [8.83, 9.278, 12.983], [1.128, 6.226, 15.683], [1.208, 0.351, 19.085], [2.385, 8.875, 16.862]]}, "run_times": ["melt and quench of 2 cells with the learned potential PET-MAD, 64 runs (154 atoms): 2,233 to 4,545 s each on 4 vCPUs (AMD EPYC, Intel Xeon).", "r²SCAN relaxation, 128 runs (154 atoms): 103 to 852 s each on 16 vCPUs (AMD EPYC, Intel Xeon).", "HSE06 single point, 4 runs (154 atoms): 422 to 694 s each on 16 vCPUs (AMD EPYC)."]}